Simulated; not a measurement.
{"formula": "Sc2Pd2Sn", "space_group": "R-3m", "property": "relaxed structure and formation energy", "method": {"name": "r²SCAN", "program": "dft", "known_error": "On alloys and other crystals with few anions or none in our tests, it missed measured formation enthalpies by 0.05 eV per atom and volumes by 1.5% on average. Its competing phases and elements may have used any of our builds. Put on one zero, their energies agreed within 0.13 meV per atom in nine of ten, but about one magnetic run in fifty ended in another state."}, "notes": ["A learned potential took the relaxation's first steps, and DFT finished it. No distortion of lower symmetry was looked for, except any that an order of spins or orbitals brings, so the crystal may be unstable against one.", "The values with spin–orbit coupling rest on a further run, with no atom moved. All the others leave it out.", "The hull is built from a list of measured and predicted phases of these elements, in the same method. Most of those were relaxed by a learned potential and then loosely by DFT, which in a few left the potential's cell as it was.", "In our tests the cohesive energies of 22 transition metals missed by 0.4 eV per atom on average, and a compound carries its elements' errors in proportion.", "The states at the Fermi level are averaged over about 0.1 eV.", "The formation energy is relative to hcp Sc (ferromagnetic in r²SCAN, unlike the real metal; the moments lower that metal by about 40 meV per Sc atom), fcc Pd (ferromagnetic in r²SCAN, unlike the real metal; the moments lower that metal by about 10 meV per Pd atom) and grey Sn.", "r²SCAN puts grey tin, the reference for Sn, about 0.1 eV per atom too far below white tin, the metal (against the real difference in Mehl et al., arXiv:2010.07168). So a metal's formation energy can be about 0.1 eV too high for each Sn atom, as our fit to measured intermetallics also finds, with a wide scatter. That changes its energy above the hull only where elemental Sn is a competing phase."], "values": {"formation_energy_eV_per_atom": -0.854, "energy_above_hull_meV_per_atom": 46, "cohesive_energy_eV_per_atom": 4.76, "band_gap_eV": 0.0, "states_at_fermi_level_per_eV_per_atom": 0.19, "unenhanced_sommerfeld_coefficient_mJ_per_K2_per_mol_of_atoms": 0.46, "density_g_per_cm3": 7.64, "volume_Å3_per_atom": 18.31, "magnetic_order": "none", "formation_energy_with_spin_orbit_eV_per_atom": -0.852, "band_gap_with_spin_orbit_eV": 0.0, "states_at_fermi_level_with_spin_orbit_per_eV_per_atom": 0.19, "dimensions_of_bonding": 3, "is_polar": false, "nearest_neighbours_Å": {"Sc–Pd": 2.74, "Pd–Sn": 2.89}, "neighbours": {"Sc": "4 Pd (3 at 2.74 and 1 at 2.83 Å), 3 Sc at 3.06 Å and 4 Sn (3 at 3.18 and 1 at 3.22 Å)", "Pd": "4 Sc (3 at 2.74 and 1 at 2.83 Å), 1 Pd at 2.75 Å and 3 Sn at 2.89 Å", "Sn": "6 Pd at 2.89 Å and 8 Sc (6 at 3.18 and 2 at 3.22 Å)"}, "lowest_mixture_of_other_formulas": [{"formula": "ScPdSn", "space_group": "P-62c", "share_of_atoms": 0.6, "formation_energy_eV_per_atom": -0.879, "structure_is_from": "the Materials Project"}, {"formula": "ScPd", "space_group": "Pm-3m", "share_of_atoms": 0.4, "formation_energy_eV_per_atom": -0.908, "structure_is_from": "the Materials Project"}], "energy_above_that_mixture_meV_per_atom": 36}, "structure": {"cell": {"a": 4.62, "c": 14.863}, "sites": [["Sc", "6c", 0, 0, 0.2169], ["Pd", "6c", 0, 0, 0.4074], ["Sn", "3a", 0, 0, 0]], "relaxed_in": "r²SCAN", "before_relaxation": {"source": "a calculated one from the Alexandria database", "space_group": "R-3m", "cell": {"a": 4.642, "c": 14.946}, "sites": [["Sc", "6c", 0, 0, 0.216], ["Pd", "6c", 0, 0, 0.4072], ["Sn", "3a", 0, 0, 0]]}}, "notes_on_the_results": {"notes": ["The crystal lies 46 meV per atom above another structure of this formula, one built by analogy with a form of Sc₂Ni₂Sn, in space group P4/mbm. That structure has a formation energy of −0.900 eV per atom and 18.9 Å³ per atom, and is listed with 10 atoms in its primitive cell. On its own mesh of k-points, that structure's gap is zero in r²SCAN.", "No lower state came from starting with parallel spins.", "It has no gap, as the valence and conduction bands overlap, by at least 0.31 eV.", "With spin–orbit coupling it has no gap, as the valence and conduction bands overlap by at least 0.28 eV. Without it there is none, as they overlap by at least 0.31 eV. The two overlaps come from different k-points, so a change in them needn't all be the coupling's."]}, "run_times": {"relaxation_and_ground_state": ["The learned potential PET-MAD, first guess at the structure, which DFT may not use (5 atoms): 13 s on 4 vCPUs (Intel Xeon).", "r²SCAN single point, 5 runs (5 atoms): from 10 s (432 k-points, light settings) to 21 s (11×11×11 k-mesh) on 4 vCPUs (Intel Xeon), summing to 75 s.", "r²SCAN relaxation (5 atoms, 448 k-points, 5 steps): 23 s on 4 vCPUs (Intel Xeon).", "r²SCAN single point with band energies, 2 runs (5 atoms, 675 k-points): 9 s (bands at 7 k-points) and 26 s (bands at 264 k-points) on 4 vCPUs (Intel Xeon).", "r²SCAN single point with band energies (5 atoms, 675 k-points, bands at 1,024 k-points): 27 s on 16 vCPUs (Intel Xeon).", "r²SCAN single point with density of states (5 atoms, 200 k-points, 1,600-point k-mesh for the density of states): 11 s on 4 vCPUs (Intel Xeon).", "r²SCAN+SOC single point with density of states (5 atoms, 200 k-points, 1,600-point k-mesh for the density of states): 48 s on 16 vCPUs (Intel Xeon).", "r²SCAN+SOC single point with band energies (5 atoms, 200 k-points, bands at 10 k-points): 20 s on 4 vCPUs (Intel Xeon).", "Together these used 32 vCPU-minutes."]}}